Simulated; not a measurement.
{"formula": "AgGaS2", "space_group": "I-42d", "property": "the gap and the moments in a hybrid functional", "method": {"name": "a hybrid functional, starting from the crystal as relaxed in r²SCAN", "program": "dft", "settings": {"hybrid": "B3LYP"}, "run_in": "B3LYP", "as_run": ["The DFT code calculated the crystal as relaxed in r²SCAN, with no atom moved, in B3LYP, which has 20% exact exchange at every range, with parameters fitted to molecules."], "in_general": "Bands and any moments are made self-consistent in the hybrid from the ground state's magnetic order, with atoms held and without spin–orbit coupling. The less a crystal screens, the more exact exchange it needs. In our tests against 125 nonmagnetic solids' measured gaps, HSE06 was mostly nearer where PBE0 gave under 5 eV, which averaged 0.5 too wide. PBE0 was nearer above. Beyond 6.5 eV both fell short. The DFT code gives the levels and the moments, and our own scripts find the band edges among them."}, "notes": ["The DFT code calculated the crystal as relaxed in r²SCAN, with no atom moved, in B3LYP, which has 20% exact exchange at every range, with parameters fitted to molecules."], "structure": {"cell": {"a": 5.758, "c": 10.384}, "sites": [["Ag", "4a", 0, 0, 0], ["Ga", "4b", 0, 0, 0.5], ["S", "8d", 0.2894, 0.25, 0.125]], "relaxed_in": "r²SCAN", "starting_structure": "a measured one from the Crystallography Open Database"}, "values": {"band_gap_by_B3LYP_in_eV": 2.51}, "notes_on_the_results": {"notes": ["Band gap (B3LYP): 2.51 eV, direct, at Γ. r²SCAN's own gap is 1.57 eV, and direct."]}, "run_times": {"this_calculation": ["B3LYP single point with band energies (8 atoms, 75 k-points, bands at 3 k-points): 55 s on 16 vCPUs (Intel Xeon)."]}}